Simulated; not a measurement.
{"formula": "LaMnC", "space_group": "P4/nmm", "property": "optical response and colour of a metal", "method": {"name": "r²SCAN+rVV10", "program": "dft", "known_error": "In our tests on 21 metals, its reflectance near 633 nm missed the measured one by 4 percentage points in the median, but by 19 to 28 in copper, TiN and AuAl₂, and in an earlier test by 38 in VN."}, "notes": ["The spectrum is that of independent particles, without local fields or spin–orbit coupling. The free electrons' damping isn't calculated, but taken as 0.1 eV. The transitions between bands are smeared by 0.1 eV, and their lifetimes, which would smooth peaks and dips, are left out.", "A reflectance is a flat surface's at normal incidence, and the colour is that of its mirror reflection in daylight. They and ε are means over polarisations. The film is free-standing and has that mean ε, and the sunlight is AM1.5G. The sphere is far smaller than the wavelength, and a value for a range is a mean over photon energy.", "These are the figures of the magnetic order that is given, and can change much with that order. The plasma energy and colour can be far off if the moments are false. Local fields would change ε most for light polarised perpendicular to its layers. r²SCAN+rVV10 misplaces the f levels of La, so the transitions from or to them are unreliable.", "The lowest plasmon is taken as the first energy at which ε₁ rises through zero with an ε₂ under 2, or under 5 if that zero is sharp. The strongest peak of energy loss can lie far higher. Over 8 eV ε₁ often grazes zero, so the plasmon can be many eV wide, and another zero could have counted. Its energy hasn't been tested against measurement.", "The remaining notes are on the crystal's structure and ground state.", "r²SCAN+rVV10 can give a metal moments that are too large, or that the real one lacks, and can choose the wrong order."], "caution": "The crystal's structure or ground state is in some doubt; see the notes after the results.", "structure": {"origin_choice": 2, "cell": {"a": 3.416, "c": 8.945}, "sites": [["La", "2c", 0.25, 0.25, 0.2899], ["Mn", "2a", 0.75, 0.25, 0], ["C", "2c", 0.25, 0.25, 0.8754]], "relaxed_in": "r²SCAN+rVV10", "starting_structure": "a calculated one from the Alexandria database"}, "values": {"unscreened_plasma_energy_of_free_electrons_eV": 3.22, "least_unscreened_plasma_energy_over_polarisations_eV": 2.44, "polarisation_of_plasmon_and_onset": "across c", "lowest_plasmon_eV": 11.38, "interband_onset_eV": null, "reflectance_percent": {"450 nm": 43, "550 nm": 47, "633 nm": 55, "650 nm": 56}, "permittivity_at_633_nm": {"ε1": -3.0, "ε2": 15}, "interband_ε2": {"0.5 eV": 38, "0.75 eV": 34, "1 eV": 30, "1.25 eV": 26, "1.5 eV": 22, "2 eV": 14, "3 eV": 11, "5 eV": 9.6}, "plasmonic_quality_−ε1/ε2_at_633_nm": 0.2, "colour_CIELAB": {"L*": 75, "a*": 4, "b*": 5, "C*": 7}, "sunlight_absorbed_by_an_opaque_piece_percent": 47, "daylight_through_a_10_nm_film_percent": 34, "width_of_hyperbolic_range_eV": 0.0, "absorption_of_a_small_sphere_in_water_um2_per_um3": {"400 to 700 nm": 21, "700 to 1350 nm": 5.7}, "mean_interband_ε2_from_800_to_2500_nm": 30}, "ground_state": {"method": "r²SCAN+rVV10", "program": "dft", "energy_above_hull_meV_per_atom": 50, "magnetic_order": "ferromagnetic", "kind_of_order_is_decided_in_this_method": false}, "notes_on_the_results": {"notes": ["The free electrons' plasma energy is 3.22 eV (3.6 across c and 2.4 along c). The plasmon is given for light polarised across c, where the crystal conducts best. That polarisation's ε₁ first rises through zero at 0.77 eV, but with an ε₂ of 31 that is too damped to count as a plasmon. The lowest zero that is sharp, or has little loss, is the plasmon at 11.38 eV.", "Up to 8 eV, the mean ε₂ of the transitions between bands has a local peak of 9.9 at 4.8 eV. For light polarised across c, the ε₂ of the transitions between bands is already over 1 at 0.3 eV, the lowest energy that is looked at, so no onset is given. A clear window, in which it stays under 1 just above the plasmon, is looked for only where the plasmon lies under 5 eV.", "At 633 nm, depending on the polarisation, it reflects 54% across c and 57% along c, a contrast of 3 points.", "The absorption of a small sphere of it in water has no strong, clear peak between 0.5 and 5 eV, but rises to 45 μm² per μm³ by 5 eV. The sphere's plasmon needs ε₁ near −3.5 and a small ε₂.", "From 4.76 eV to 5.87 eV, ε₁ is negative for one polarisation and positive for another, and that is the widest of several such stretches. But to count as hyperbolic it has to be larger in size than ε₂ in both, and no such range is 0.05 eV wide. Within that stretch it comes nearest at 5.28 eV, where ε is −2.0 + 8.1i across c and 2.9 + 10i along c.", "The remaining notes are on the crystal's structure and ground state.", "The magnetic order is undecided, since the lowest states are too close to rank with confidence."]}, "run_times": {"this_property": ["r²SCAN+rVV10 single point with independent-particle optics (6 atoms, 800 k-points, 400-point k-mesh for the optics, 99 bands, k·p interpolation between the k-points, spin-polarised): 1.8 min on 4 vCPUs (Intel Xeon)."]}}